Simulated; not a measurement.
{"material": "amorphous SiO₂/largely crystalline HfO₂ with an oxide layer of 75% Sc and 25% Al", "family": "dipole layers between amorphous silica and largely crystalline hafnia", "design": {"dopant": "Sc", "codopant": "Al", "share": 25}, "added_cations_1e14_per_cm2": {"Al": 1.81, "Sc": 5.44}, "method": "Learned potentials made this structure. NEP89 quenched the two films, and PET-MAD relaxed them, and then, with every mass set to 25 u, melted the middle of the stack at 5000 K, held it at 3200 K for 4.5 ps, cooled it to 1400 K in 9 ps and then to 100 K, and relaxed it. r²SCAN at 500 eV (PAW, Γ point, dipole correction) then relaxed it for up to 12 steps, towards 0.12 eV/Å. Atoms tagged 0 stayed where the potentials put them, and those tagged 2 moved as one body. The undoped stacks' and crystalline oxides' values were calculated beforehand in the DFT code, with the same PAW files. A threshold shift is the vacuum step of a blank, which is the same stack with a layer of HfO₂, less this stack's.", "check_against_measurements": "This method missed its check: for six elements, differences between mean shifts were 0.32 V off, where 0.25 was allowed and predicting no change gives 0.44. That supports a large change's direction, and not its size. The other quantities are unchecked. Measured with Al alone, in other stacks: +40 mV for each 10¹⁴/cm² (Suarez-Segovia et al., IEEE Electron Device Letters), and +0.12 V for 0.56 nm of its oxide (Zheng et al., IEEE Transactions on Electron Devices, 2022). Measured with Sc alone, in other stacks: −0.05 V for a whole film of its oxide, with fixed charge taken out (Adachi et al., ECS Transactions 11(4), 157, 2007).", "limits": "There is no silicon channel, gate metal or fixed charge, and the layer was put at the interface by hand. The potentials have no explicit long-range electrostatics. PET-MAD's energies favour large dipoles more than r²SCAN's do, so it probably exaggerates differences between layers. The slab's free faces can set its gap. The melt's height is fixed by an assumed volume for each oxide, which the added thickness mostly repeats.", "note": "This is one small glass. Its step scatters from glass to glass by 0.6 to 1.2 V, depending on the layer, so only the mean of many is a prediction. A state's shares are as the DFT code divides it among the atoms, and another division would give other shares.", "zero_of_the_shifts": "The blank only adds HfO₂ to HfO₂, which should shift nothing, yet its vacuum step lies 0.26 ± 0.05 V from that of the stack with no layer, for an unknown cause. So the zero of these shifts is unsure by about that much, and those from the blank were mostly more negative than the measured ones. This layer's mean shift is negative from the blank and positive from the stack with no layer, so the calculation doesn't show which way it moves a threshold.", "threshold_shift_of_all_cells_V": {"mean": -0.063, "standard_error": 0.067, "cells": 127, "mean_from_the_stack_with_no_layer": 0.198}, "r2SCAN": {"vacuum_step_hafnia_less_silica_eV": -1.33, "slab_gap_eV": 4.246, "highest_filled_state_shares": {"Si": 0.04, "O": 0.94, "Hf": 0.0, "Sc": 0.02, "Al": 0.0}, "lowest_empty_state_shares": {"Si": 0.0, "O": 0.4, "Hf": 0.59, "Sc": 0.01, "Al": 0.0}, "threshold_shift_V": -0.066, "largest_force_left_eV_per_angstrom": 0.085, "dopants": {"Al": {"effective_coordination_number": 4.38, "oxygen_bond_angstrom": 1.803, "share_of_its_oxygens_on_Si": 0.38, "share_of_its_oxygens_on_Hf": 0.62}, "Sc": {"effective_coordination_number": 4.39, "oxygen_bond_angstrom": 2.032, "share_of_its_oxygens_on_Si": 0.62, "share_of_its_oxygens_on_Hf": 0.42}}, "Si_O_Si_bridges": 41, "oxygens_on_one_Si": 14, "O_O_bonds": 0}, "structure_from_the_learned_potentials": {"cell_angstrom": [10.5, 10.5, 29.0], "elements": "Si O O Si O O O O O O O O O O Si O O O O Si O Si O Si O O O Si O O Si O Si Si O O O O O Si O O Si Si Si Si Si O O O O O O Si Si O O O Si Si Si Si O O O O O O Si Si O O O O Hf O O Hf Hf O O Hf O O O O O Hf Hf O O Hf Hf O O Hf O O O O O Hf O O O Hf Hf Hf O O Hf O O O Hf O O O O O O O O Hf O Hf Hf Hf Hf O O O O O O O O Hf Hf Hf Hf O O O O O Sc Sc O O Sc O O O Sc Al O O O O O Sc Sc Al", "tags": "10011111001101001000000010101101100110010001010000011001001111001111100122122122222111111222112121112121222112121222112211221121211122121222111111111111111111111111", "positions_angstrom": [[5.347, 5.64, 10.025], [6.033, 1.217, 6.472], [3.886, 8.082, 8.788], [4.583, 4.416, 12.313], [10.138, 9.353, 15.796], [1.144, 6.134, 11.989], [2.014, 2.111, 12.86], [7.854, 8.172, 12.665], [4.447, 2.524, 8.198], [1.002, 2.716, 5.435], [0.979, 4.481, 14.097], [9.018, 2.148, 11.914], [8.086, 0.843, 8.158], [1.518, 7.758, 9.932], [3.244, 1.565, 8.728], [6.092, 9.52, 8.004], [0.75, 3.022, 10.835], [9.304, 9.105, 8.207], [6.905, 5.936, 6.2], [1.547, 9.244, 6.039], [5.449, 5.414, 8.451], [9.769, 4.477, 8.668], [0.288, 3.91, 7.568], [2.596, 6.413, 6.162], [9.027, 10.37, 13.096], [10.462, 9.365, 5.76], [10.058, 0.855, 9.805], [6.982, 0.121, 7.174], [4.989, 3.305, 13.376], [5.58, 4.334, 10.992], [2.14, 1.703, 6.05], [8.073, 9.908, 10.535], [7.843, 9.714, 12.121], [4.805, 9.402, 8.975], [7.857, 9.764, 6.106], [9.043, 3.328, 9.543], [6.886, 9.129, 15.105], [8.753, 5.523, 7.978], [1.642, 5.239, 5.564], [2.244, 2.782, 11.392], [5.622, 3.816, 6.299], [9.032, 7.354, 6.143], [8.516, 5.862, 6.414], [9.038, 1.525, 13.424], [4.952, 2.414, 6.648], [1.249, 2.799, 14.113], [9.152, 8.893, 6.571], [4.192, 6.049, 6.142], [2.104, 0.169, 5.498], [2.278, 7.878, 5.457], [9.487, 4.816, 5.552], [2.946, 1.846, 10.284], [9.619, 7.401, 10.798], [5.515, 5.344, 6.815], [2.284, 7.912, 8.539], [5.167, 9.343, 10.536], [2.138, 6.531, 7.717], [2.01, 1.713, 7.686], [8.91, 10.368, 9.194], [0.519, 6.658, 10.573], [0.27, 5.841, 13.329], [9.842, 2.304, 10.532], [3.814, 0.082, 8.566], [1.738, 9.137, 7.642], [0.204, 5.374, 9.649], [10.355, 2.0, 14.242], [6.48, 6.705, 10.591], [3.091, 4.099, 11.716], [5.72, 9.666, 14.09], [0.465, 4.179, 5.977], [3.65, 2.209, 5.7], [4.769, 8.395, 13.662], [7.203, 10.012, 23.499], [1.955, 3.001, 23.516], [9.43, 6.706, 17.48], [1.955, 10.006, 23.504], [4.398, 6.498, 23.565], [4.675, 6.553, 18.143], [5.827, 3.002, 22.024], [9.642, 3.005, 23.562], [7.202, 3.009, 23.492], [0.582, 10.007, 22.032], [9.644, 6.509, 23.556], [8.74, 10.03, 19.548], [5.424, 6.769, 15.971], [3.437, 4.825, 17.605], [1.03, 4.035, 17.733], [9.704, 10.112, 17.682], [4.657, 3.146, 18.198], [1.955, 6.509, 23.514], [4.398, 2.996, 23.56], [0.584, 3.008, 22.041], [7.465, 4.887, 19.398], [8.515, 3.048, 19.739], [9.968, 4.756, 21.747], [2.008, 1.367, 19.396], [1.991, 8.254, 21.552], [8.493, 1.382, 17.696], [3.302, 6.43, 19.656], [6.152, 10.13, 19.886], [7.239, 8.256, 21.547], [9.876, 2.955, 18.258], [9.966, 8.258, 21.741], [0.75, 6.393, 19.851], [1.994, 4.759, 21.559], [8.497, 8.257, 23.129], [3.247, 1.249, 23.137], [7.467, 1.196, 19.508], [6.018, 6.582, 19.908], [7.241, 4.764, 21.543], [2.062, 4.756, 19.393], [4.398, 9.999, 23.563], [4.906, 0.404, 14.726], [9.644, 10.007, 23.555], [8.494, 1.256, 23.126], [7.238, 1.257, 21.541], [0.37, 8.361, 17.989], [3.467, 1.236, 18.027], [9.966, 1.26, 21.742], [4.711, 1.25, 21.741], [2.939, 7.864, 17.633], [5.986, 2.71, 19.682], [4.716, 4.753, 21.75], [3.247, 8.248, 23.138], [5.934, 4.824, 18.1], [7.245, 8.413, 19.42], [8.494, 4.756, 23.129], [1.579, 8.115, 16.02], [5.828, 10.002, 22.03], [3.235, 3.136, 19.68], [7.788, 1.917, 14.298], [0.546, 1.193, 17.96], [1.991, 1.261, 21.553], [4.715, 8.25, 21.747], [5.037, 2.472, 16.378], [7.204, 6.508, 23.508], [8.466, 6.674, 19.316], [0.585, 6.507, 22.038], [5.833, 6.503, 22.035], [3.25, 4.75, 23.143], [1.885, 8.014, 19.377], [1.416, 9.979, 19.87], [8.863, 4.712, 17.793], [5.876, 8.178, 17.918], [0.688, 2.979, 19.925], [2.793, 6.619, 15.16], [1.981, 4.852, 16.112], [9.056, 8.337, 14.508], [6.438, 10.282, 12.737], [0.267, 7.248, 14.192], [4.914, 7.724, 11.593], [2.406, 9.845, 15.672], [8.224, 8.596, 17.551], [2.178, 2.71, 15.428], [3.325, 1.003, 16.032], [6.804, 7.883, 16.38], [4.009, 6.338, 10.572], [4.732, 5.882, 13.075], [0.638, 6.247, 16.595], [8.289, 6.931, 15.804], [9.249, 5.463, 12.957], [5.906, 2.209, 14.631], [8.198, 6.486, 11.634], [4.422, 6.824, 14.552]]}, "structure_after_r2SCAN": {"cell_angstrom": [10.5, 10.5, 29.0], "elements": "Si O O Si O O O O O O O O O O Si O O O O Si O Si O Si O O O Si O O Si O Si Si O O O O O Si O O Si Si Si Si Si O O O O O O Si Si O O O Si Si Si Si O O O O O O Si Si O O O O Hf O O Hf Hf O O Hf O O O O O Hf Hf O O Hf Hf O O Hf O O O O O Hf O O O Hf Hf Hf O O Hf O O O Hf O O O O O O O O Hf O Hf Hf Hf Hf O O O O O O O O Hf Hf Hf Hf O O O O O Sc Sc O O Sc O O O Sc Al O O O O O Sc Sc Al", "tags": "10011111001101001000000010101101100110010001010000011001001111001111100122122122222111111222112121112121222112121222112211221121211122121222111111111111111111111111", "positions_angstrom": [[5.259, 5.583, 10.022], [6.033, 1.217, 6.472], [3.886, 8.082, 8.788], [4.499, 4.336, 12.298], [9.976, 9.203, 15.775], [1.101, 6.149, 11.985], [1.938, 1.998, 12.827], [7.85, 8.102, 12.626], [4.447, 2.524, 8.198], [1.002, 2.716, 5.435], [0.876, 4.38, 14.018], [8.916, 2.151, 11.891], [8.086, 0.843, 8.158], [1.507, 7.763, 9.931], [3.244, 1.565, 8.728], [6.092, 9.52, 8.004], [0.684, 2.995, 10.846], [9.304, 9.105, 8.207], [6.905, 5.936, 6.2], [1.547, 9.244, 6.039], [5.449, 5.414, 8.451], [9.769, 4.477, 8.668], [0.288, 3.91, 7.568], [2.596, 6.413, 6.162], [8.934, 10.351, 13.055], [10.462, 9.365, 5.76], [10.017, 0.837, 9.829], [6.982, 0.121, 7.174], [4.906, 3.213, 13.35], [5.48, 4.264, 10.968], [2.14, 1.703, 6.05], [8.017, 9.87, 10.515], [7.78, 9.646, 12.098], [4.805, 9.402, 8.975], [7.857, 9.764, 6.106], [9.013, 3.333, 9.526], [6.751, 8.959, 15.079], [8.753, 5.523, 7.978], [1.642, 5.239, 5.564], [2.173, 2.722, 11.387], [5.622, 3.816, 6.299], [9.032, 7.354, 6.143], [8.516, 5.862, 6.414], [8.924, 1.489, 13.384], [4.952, 2.414, 6.648], [1.151, 2.705, 14.058], [9.152, 8.893, 6.571], [4.192, 6.049, 6.142], [2.104, 0.169, 5.498], [2.278, 7.878, 5.457], [9.487, 4.816, 5.552], [2.906, 1.822, 10.275], [9.574, 7.374, 10.722], [5.515, 5.344, 6.815], [2.284, 7.912, 8.539], [5.14, 9.317, 10.539], [2.138, 6.531, 7.717], [2.01, 1.713, 7.686], [8.883, 10.35, 9.2], [0.497, 6.656, 10.554], [0.191, 5.761, 13.275], [9.774, 2.293, 10.53], [3.814, 0.082, 8.566], [1.738, 9.137, 7.642], [0.218, 5.354, 9.644], [10.253, 1.925, 14.203], [6.347, 6.669, 10.626], [2.995, 4.042, 11.737], [5.613, 9.541, 14.059], [0.465, 4.179, 5.977], [3.65, 2.209, 5.7], [4.636, 8.294, 13.619], [6.972, 9.82, 23.452], [1.724, 2.809, 23.469], [9.258, 6.512, 17.471], [1.724, 9.814, 23.457], [4.168, 6.306, 23.518], [4.473, 6.385, 18.114], [5.597, 2.809, 21.978], [9.412, 2.813, 23.515], [6.972, 2.816, 23.445], [0.352, 9.814, 21.985], [9.413, 6.316, 23.509], [8.527, 9.849, 19.521], [5.263, 6.605, 15.923], [3.237, 4.662, 17.577], [0.83, 3.844, 17.68], [9.505, 9.933, 17.659], [4.443, 2.979, 18.164], [1.724, 6.316, 23.468], [4.168, 2.804, 23.513], [0.354, 2.816, 21.994], [7.258, 4.694, 19.354], [8.305, 2.852, 19.696], [9.737, 4.564, 21.7], [1.802, 1.19, 19.34], [1.76, 8.062, 21.506], [8.282, 1.185, 17.658], [3.09, 6.244, 19.626], [5.929, 9.938, 19.841], [7.009, 8.063, 21.5], [9.665, 2.768, 18.214], [9.735, 8.065, 21.694], [0.524, 6.202, 19.784], [1.763, 4.566, 21.512], [8.267, 8.064, 23.082], [3.016, 1.057, 23.091], [7.246, 1.006, 19.466], [5.796, 6.404, 19.863], [7.01, 4.572, 21.496], [1.846, 4.576, 19.348], [4.167, 9.806, 23.516], [4.806, 0.289, 14.684], [9.413, 9.814, 23.508], [8.263, 1.064, 23.079], [7.007, 1.065, 21.494], [0.172, 8.194, 17.965], [3.259, 1.091, 17.965], [9.736, 1.067, 21.695], [4.48, 1.057, 21.694], [2.751, 7.701, 17.613], [5.774, 2.532, 19.639], [4.486, 4.56, 21.703], [3.016, 8.056, 23.091], [5.732, 4.648, 18.062], [7.041, 8.226, 19.382], [8.264, 4.564, 23.083], [1.41, 7.974, 15.98], [5.598, 9.81, 21.983], [3.021, 2.959, 19.645], [7.682, 1.875, 14.277], [0.344, 1.011, 17.917], [1.76, 1.069, 21.506], [4.484, 8.058, 21.7], [4.88, 2.316, 16.354], [6.974, 6.315, 23.462], [8.254, 6.486, 19.287], [0.354, 6.315, 21.991], [5.603, 6.31, 21.988], [3.019, 4.557, 23.096], [1.673, 7.831, 19.337], [1.215, 9.8, 19.816], [8.661, 4.528, 17.762], [5.688, 8.0, 17.874], [0.47, 2.792, 19.874], [2.641, 6.488, 15.123], [1.812, 4.708, 16.085], [8.897, 8.169, 14.507], [6.36, 10.155, 12.728], [0.14, 7.122, 14.2], [4.722, 7.684, 11.539], [2.292, 9.677, 15.627], [8.038, 8.408, 17.524], [2.062, 2.601, 15.383], [3.194, 0.85, 15.968], [6.639, 7.703, 16.35], [3.889, 6.253, 10.51], [4.611, 5.8, 13.039], [0.48, 6.093, 16.589], [8.134, 6.749, 15.783], [9.187, 5.396, 12.832], [5.794, 2.114, 14.624], [8.141, 6.442, 11.534], [4.265, 6.716, 14.51]]}, "run_times": ["melt and quench of 2 cells with the learned potential PET-MAD, 64 runs (164 atoms): 2,057 to 5,938 s each on 4 vCPUs (AMD EPYC, Intel Xeon).", "r²SCAN relaxation, 128 runs (164 atoms): 103 to 852 s each on 16 vCPUs (AMD EPYC, Intel Xeon).", "HSE06 single point, 4 runs (164 atoms): 403 to 654 s each on 16 vCPUs (AMD EPYC)."]}